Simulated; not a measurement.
{"formula": "Sr3Rh4As4", "space_group": "I-43m", "property": "orbital make-up of the electronic states", "method": {"name": "r²SCAN, with Löwdin's projections of the states", "program": "our DFT code", "known_error": "In our tests on 61 crystals, our DFT code and VASP agreed within 0.05 eV on a centre and 1 point on a share nine times in ten, but another choice of orbitals often changes a share by 10 to 60% of itself, and typically moves a centre by 0.1 eV, or by 0.3 for an early metal's d and 0.7 for a metal's p."}, "notes": ["Our DFT code projects the states on free atoms' orbitals, made orthogonal by Löwdin's method, and our own script averages over energy, so counts and shares are approximate.", "A shell's centre is the mean energy of the middle 80% of its filled states, over all its element's atoms, and its marks are the means around their 10% and 90% points. Its count includes its share of the bonds, so a formally empty shell has one too.", "Energies are from the Fermi level, and states are counted down to −12 eV, or −17 for As 4s and As 4p. A shell may have gaps between its marks, so its centre is a mean and needn't be a level. Weight in a distant band can pull a mark far out, and the centre too.", "Densities of states are of both spins, and are converged to about 5%, except beside narrow peaks and in dips. Those at the Fermi level are averaged over about 0.1 eV, so beside a steep edge they take in its tail.", "The rest of the states lies in shells that aren't named, such as most elements' outer s, or in no orbital, as between the atoms. Most metals' empty p shells aren't projected on, so their neighbours' counts and shares take in part of that weight.", "The empty d shell of Sr is projected on for the shares, and not for the counts.", "The d shell of Sr is wide enough to take in part of the neighbours' states, so its weight at the Fermi level can be too high."], "values": {"filled_shells": {"Rh 4d": {"electrons_per_atom": 8.5, "centre_eV": -2.87, "lower_mark_eV": -5.0, "upper_mark_eV": -1.1}, "As 4s": {"electrons_per_atom": 1.6, "centre_eV": -11.88, "lower_mark_eV": -12.3, "upper_mark_eV": -8.6}, "As 4p": {"electrons_per_atom": 3.9, "centre_eV": -4.04, "lower_mark_eV": -5.5, "upper_mark_eV": -1.0}}, "states_at_the_fermi_level_per_eV_per_atom": 0.84, "mean_states_per_eV_per_atom_in_ranges_from_the_fermi_level": {"−1.5 to 0 eV": 0.51, "−0.3 to 0 eV": 0.61, "0 to 0.3 eV": 0.67, "0 to 1.5 eV": 0.49}, "shares_at_the_fermi_level_percent": {"Rh 4d": 54, "As 4p": 28, "Sr 4d": 14, "As 4s": 2, "the rest": 4}, "states_at_the_fermi_level_per_eV_per_atom_of_its_element": {"Sr 4d": 0.41, "Rh 4d": 1.23, "As 4s": 0.036, "As 4p": 0.63}}, "structure": {"cell": {"a": 7.72}, "sites": [["Sr", "6b", 0, 0.5, 0.5], ["Rh", "8c", 0.142, 0.142, 0.142], ["As", "8c", 0.3193, 0.3193, 0.3193]], "relaxed_in": "r²SCAN", "starting_structure": "a calculated one from the Alexandria database"}, "ground_state": {"method": "r²SCAN", "program": "our DFT code", "energy_above_hull_meV_per_atom": 80, "magnetic_order": "none"}, "notes_on_the_results": {"notes": ["Within 1.5 eV of the Fermi level the density of states, per eV and atom and averaged over about 0.1 eV, is highest (0.84) at the Fermi level. It stays above half of that from −0.23 to +0.38 eV. Within 1.5 eV of the Fermi level it is lowest (0.26) at −0.30 eV."]}, "run_times": {"this_property": ["Our DFT code, r²SCAN single point with density of states, 2 runs (11 atoms, 7×7×7 k-mesh, 12×12×12 k-mesh for the density of states): 30 to 42 s each on 16 vCPUs (Intel Xeon).", "Of these, the runs added for the analysis of the shells (methods run: r²SCAN) used 11 vCPU-minutes.", "Of these, the runs added for the analysis of the Fermi level (methods run: r²SCAN) used 8.0 vCPU-minutes.", "A calculation may also rest on runs that weren't added for it."]}}